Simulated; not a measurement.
{"formula": "PdInTiTe3", "space_group": "P2_1/m", "property": "relaxed structure and formation energy", "method": {"name": "r²SCAN+rVV10", "program": "dft"}, "notes": ["The values with spin–orbit coupling rest on a further run, with no atom moved. All the others leave it out.", "The hull is built from a list of measured and predicted phases of these elements, in the same method. Most of those were relaxed by a learned potential and then loosely by DFT, which in a few left the potential's cell as it was.", "In our tests the cohesive energies of 22 transition metals missed by 0.4 eV per atom on average, and a compound carries its elements' errors in proportion.", "The states at the Fermi level are averaged over about 0.1 eV.", "A label such as Te1 counts that element's sites, in the structure's order.", "Our list of phases has no other structure of this formula, so none was compared."], "values": {"formation_energy_eV_per_atom": -0.556, "energy_above_hull_meV_per_atom": 104, "cohesive_energy_eV_per_atom": 3.81, "band_gap_eV": 0.0, "states_at_fermi_level_per_eV_per_atom": 0.41, "unenhanced_sommerfeld_coefficient_mJ_per_K2_per_mol_of_atoms": 0.96, "density_g_per_cm3": 7.04, "volume_Å3_per_atom": 25.64, "magnetic_order": "none", "formation_energy_with_spin_orbit_eV_per_atom": -0.549, "band_gap_with_spin_orbit_eV": 0.0, "states_at_fermi_level_with_spin_orbit_per_eV_per_atom": 0.41, "dimensions_of_bonding": 3, "is_polar": false, "nearest_neighbours_Å": {"Pd–Te": 2.64, "Ti–Te": 2.74, "In–Te": 3.2}, "neighbours": {"Pd": "4 Te (1 at 2.64, 2 at 2.66 and 1 at 2.81 Å), 2 Pd at 2.90 Å and 2 Ti at 2.94 Å [PdTe₄ tetrahedron, angles 93 to 117°]", "In": "7 Te at 3.20 to 3.54 Å [1 more Te at 4.08 Å]", "Ti": "6 Te at 2.74 to 2.88 Å and 2 Pd at 2.94 Å [TiTe₆ octahedron, angles 75 to 111°]", "Te1": "1 Pd at 2.64 Å, 2 Ti at 2.76 Å and 2 In at 3.36 Å", "Te2": "3 Ti (2 at 2.86 and 1 at 2.88 Å) and 2 In at 3.20 Å", "Te3": "3 Pd (2 at 2.66 and 1 at 2.81 Å), 1 Ti at 2.74 Å and 3 In (2 at 3.34 and 1 at 3.54 Å)"}, "shortest_distances_of_other_pairs_Å": {"In–In": 3.86, "Ti–Ti": 3.86}, "lowest_mixture_of_other_formulas": [{"formula": "TiTe2", "space_group": "P-3m1", "share_of_atoms": 0.5, "formation_energy_eV_per_atom": -0.83, "structure_is_from": "the Materials Project"}, {"formula": "Pd5In3", "space_group": "Pbam", "share_of_atoms": 0.23, "formation_energy_eV_per_atom": -0.593, "structure_is_from": "the Materials Project"}, {"formula": "In2Te3", "space_group": "Cc", "share_of_atoms": 0.201, "formation_energy_eV_per_atom": -0.42, "structure_is_from": "our own calculations"}, {"formula": "PdTe2", "space_group": "P-3m1", "share_of_atoms": 0.069, "formation_energy_eV_per_atom": -0.349, "structure_is_from": "the Materials Project"}], "energy_above_that_mixture_meV_per_atom": 104}, "structure": {"cell": {"a": 8.334, "b": 3.861, "c": 10.237, "beta": 110.92}, "sites": [["Pd", "2e", 0.0846, 0.25, 0.1082], ["In", "2e", 0.2791, 0.25, 0.7866], ["Ti", "2e", 0.7169, 0.25, 0.679], ["Te", "2e", 0.0683, 0.25, 0.3606], ["Te", "2e", 0.5533, 0.25, 0.3795], ["Te", "2e", 0.7313, 0.25, 0.9502]], "relaxed_in": "r²SCAN+rVV10", "before_relaxation": {"source": "a calculated one from the Alexandria database", "space_group": "P2_1/m", "cell": {"a": 8.484, "b": 3.862, "c": 10.426, "beta": 111.36}, "sites": [["Pd", "2e", 0.0808, 0.25, 0.1113], ["In", "2e", 0.2757, 0.25, 0.7859], ["Ti", "2e", 0.7173, 0.25, 0.6784], ["Te", "2e", 0.073, 0.25, 0.3645], ["Te", "2e", 0.5506, 0.25, 0.3812], ["Te", "2e", 0.7338, 0.25, 0.9463]]}}, "notes_on_the_results": {"notes": ["DFT reaches this structure both by itself and after a learned potential has taken the relaxation's first steps. No distortion of lower symmetry was looked for, except any that an order of spins or orbitals brings, so the crystal may be unstable against one.", "Through its 4 Te, Pd shares edges with 2 Pd, 3 In and 2 Ti, and corners with 2 Pd (Pd–Te–Pd 93°), 5 In and 1 Ti. Through its 7 Te, In shares faces with 2 In and 1 Ti, edges with 3 Pd, 2 In and 1 Ti, and corners with 5 Pd and 8 Ti. Through its 6 Te, Ti shares a face with 1 In, edges with 2 Pd, 1 In and 4 Ti, and corners with 1 Pd and 8 In.", "The formation energy is relative to fcc Pd (ferromagnetic in r²SCAN+rVV10, unlike the real metal; the moments lower that metal by about 10 meV per Pd atom), fcc In, ω-Ti (lower in r²SCAN+rVV10 than its usual form) and trigonal Te.", "No lower state came from starting with parallel or opposed spins."], "on_the_method": {"known_error": "On compounds with a large volume per atom in our tests, it missed measured formation enthalpies by 0.06 eV per atom and volumes by 1.7% on average. Its competing phases and elements may have used any of our builds. Put on one zero, their energies agreed within 0.13 meV per atom in nine of ten, but about one magnetic run in fifty ended in another state."}}, "run_times": {"relaxation_and_ground_state": ["The learned potential PET-MAD, first guess at the structure, which DFT may not use (12 atoms): 12 s on 4 vCPUs (Intel Xeon).", "r²SCAN+rVV10 single point, 2 runs (12 atoms, spin-polarised): 17 s (32 k-points) and 17 s (36 k-points) on 4 vCPUs (AMD EPYC).", "r²SCAN+rVV10 single point, 11 runs (light settings): from 5 s (12 atoms, 120 k-points) to 37 s (24 atoms, 60 k-points, spin-polarised) on 16 vCPUs, summing to 3.2 min.", "r²SCAN+rVV10 relaxation, 4 runs (12 atoms): from 12 s (48 k-points, 5 steps) to 32 s (320 k-points, 5 steps) on 16 vCPUs (AMD EPYC), summing to 75 s.", "r²SCAN+rVV10 single point with band energies (12 atoms, 144 k-points, bands at 234 k-points): 23 s on 16 vCPUs (Intel Xeon).", "r²SCAN+rVV10 single point with density of states (12 atoms, 70 k-points, 560-point k-mesh for the density of states): 20 s on 16 vCPUs (AMD EPYC).", "r²SCAN+rVV10+SOC single point with density of states (12 atoms, 70 k-points, 560-point k-mesh for the density of states): 52 s on 16 vCPUs (AMD EPYC).", "Together these used 1.7 vCPU-hours."]}}